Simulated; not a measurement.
{"formula": "Sc2O3", "space_group": "Ia-3", "property": "a dopant's or impurity's charge states, levels and formation energy", "of": {"defect": "interstitial F"}, "series": ["Guests between the atoms in Sc2O3 (Ia-3)", "F between the atoms in different crystals"], "results": {"r²SCAN": {"method": {"name": "r²SCAN supercell at one k-point, searched from several starting structures in PBEsol, corrected for its size, and set against HSE06's band edges, with the energies of the states that are stable or nearly so from a larger supercell of 160 atoms", "program": "VASP 6.6.1 for the supercells and the alignment of the band edges, and our DFT code for the host's permittivities, gap in HSE06 and competing phases, with our own scripts for the search, the relaxations and the size correction", "known_error": "As it's run here, against 10 measured levels of interstitials (all in Si or Ge), this method was 0.08 eV off on average, or 7% of the gap (18% at worst), where guessing mid-gap is 27% off. Any that it didn't find in the gap (2) count as at its edge. That passed our mark. The tests of the method as it's run here weren't blind: the calculation, and our rules for which values count, were refined after results on those cases had been seen, though nothing was fitted to them. Formation energies were checked only for 8 interstitial 3d metals in Si, and were 0.43 eV (16%) from measured ones on average, and mostly too low.", "formation_energies": "They are VASP's, all lowered by 0.01 eV, which is our DFT code's difference from it on single points at a charge of −1, each with its own elements. That is because VASP's PAW files here are lighter."}, "values": {"host_band_gap_in_HSE06_eV": 5.69, "stable_charges": [1, -1], "further_charges_may_be_stable": true, "transition_levels": [{"charges": "+1/-1", "above_valence_band_eV": 1.31, "below_conduction_band_eV": 4.38}], "formation_energy_with_fermi_level_at_valence_band_top_eV": {"+1": 0.7, "-1": 3.32}, "formation_energy_with_fermi_level_in_mid_gap_eV": 0.47, "growth_for_these_energies": {"favours_the_defect": "most", "chemical_potentials_from_elements_at_0_K_eV": {"F": -3.14}, "in_equilibrium_with": ["O₂ gas at 1000 K and 1 bar", "solid ScOF from the Materials Project"]}}, "bader_charges": {"method": "Bader's partition of r²SCAN's density in our DFT code, on VASP's structures and spins, in units of e. They are usually much smaller than formal charges.", "by_the_cell's_charge": {"+3": {"guest": -0.83, "nearest_neighbours": [{"element": "Sc", "count": 4, "mean_charge": 2.11, "in_the_perfect_crystal": 2.1}, {"element": "O", "count": 1, "mean_charge": -0.23, "in_the_perfect_crystal": -1.4}]}, "+1": {"guest": -0.83, "nearest_neighbours": [{"element": "Sc", "count": 4, "mean_charge": 2.1, "in_the_perfect_crystal": 2.1}, {"element": "O", "count": 2, "mean_charge": -1.07, "in_the_perfect_crystal": -1.4}]}, "−1": {"guest": -0.8, "nearest_neighbours": [{"element": "Sc", "count": 4, "mean_charge": 2.11, "in_the_perfect_crystal": 2.1}, {"element": "O", "count": 6, "mean_charge": -1.37, "in_the_perfect_crystal": -1.4}]}}}, "second_code": {"method": "Our DFT code repeated the stable states in r²SCAN as single points on VASP's structures and spins, with its own PAW files and its own energies of the elements. It then searched each for a lower electronic state, with the spin free and the atoms held. The structures, the band edges, any change in a larger supercell and any hydrogen-like estimate are taken from the first calculation, so those aren't checked.", "levels_above_valence_band": {"(+1/−1)": {"VASP_eV": 1.31, "dft_eV": 1.36, "difference_as_percent_of_the_gap": 0.8}}, "formation_energy_from_the_elements_in_mid_gap": {"VASP_eV": -2.66, "dft_eV": -2.67, "difference_as_percent": -0.2}, "search_by_charge": {"+3": "It found no state more than 0.05 eV lower.", "+1": "It found no state more than 0.05 eV lower.", "−1": "It found no state more than 0.05 eV lower."}}}, "HSE06": {"method": {"name": "HSE06 supercell at one k-point, with the atoms relaxed from where r²SCAN left them after a search in PBEsol, and corrected for its size, with r²SCAN's changes of energy in a larger supercell of 160 atoms", "program": "Our DFT code, after the semilocal runs in VASP 6.6.1, with our own scripts for the search, the relaxations and the size correction", "known_error": "As it's run here, against 9 measured levels of interstitials (all in Si or Ge), this method was 0.13 eV off on average, or 12% of the gap (28% at worst), where guessing mid-gap is 26% off. Any that it didn't find in the gap (2) count as at its edge. That missed our pass mark, since it lacked over a fifth of the levels. It gave no value for 1 more. The tests of the method as it's run here weren't blind: the calculation, and our rules for which values count, were refined after results on those cases had been seen, though nothing was fitted to them."}, "values": {"host_band_gap_eV": 5.71, "stable_charges": [2, 1, -1], "further_charges_may_be_stable": true, "transition_levels": [{"charges": "+2/+1", "above_valence_band_eV": 0.7, "below_conduction_band_eV": 5.01}, {"charges": "+1/-1", "above_valence_band_eV": 1.52, "below_conduction_band_eV": 4.19}]}}, "DD-RSH-CAM": {"method": {"name": "DD-RSH-CAM supercell at one k-point, with the atoms relaxed from where r²SCAN left them after a search in PBEsol, and corrected for its size, with r²SCAN's changes of energy in a larger supercell of 160 atoms", "program": "Our DFT code, after the semilocal runs in VASP 6.6.1, with our own scripts for the search, the relaxations and the size correction", "known_error": "As it's run here, against 9 measured levels of interstitials (all in Si or Ge), this method was 0.23 eV off on average, or 20% of the gap (54% at worst), and mostly too high, where guessing mid-gap is 26% off. Any that it didn't find in the gap (2) count as at its edge. That missed our pass mark, since it lacked over a fifth of the levels. It gave no value for 1 more. The tests of the method as it's run here weren't blind: the calculation, and our rules for which values count, were refined after results on those cases had been seen, though nothing was fitted to them."}, "values": {"host_band_gap_eV": 7.28, "stable_charges": [2, 1, -1], "further_charges_may_be_stable": true, "transition_levels": [{"charges": "+2/+1", "above_valence_band_eV": 1.62, "below_conduction_band_eV": 5.66}, {"charges": "+1/-1", "above_valence_band_eV": 2.39, "below_conduction_band_eV": 4.89}]}}}, "agreement": "The functionals r²SCAN, HSE06 and DD-RSH-CAM agree that this defect can turn positive (a donor level) or negative (an acceptor level), but not on its charges: in r²SCAN it is stable at a charge of +1 and −1; in HSE06 and DD-RSH-CAM at +2, +1 and −1. A level counts here however deep it is, and needn't dope the crystal. In r²SCAN a state at a disputed charge isn't counted, so that difference may not be real. Further charges may be stable in each. Of the levels that can be compared, (+1/−1) differs most: r²SCAN, HSE06 and DD-RSH-CAM put it 23%, 27% and 33% of the way up their gaps, and differ by 10% of the gap. These results aren't independent: the hybrids start from r²SCAN's structures and spins, or from each other's, and try no other charge, and r²SCAN takes HSE06's band edges.", "formation_energy_from_the_elements_in_mid_gap": {"about": "The guest comes from its element at 0 K, and any atom that it replaces returns to its own, so no compound limits their chemical potentials. The Fermi level is in the middle of HSE06's gap, and each method has its own lowest charge there. The elements have r²SCAN's structures and magnetic orders in each method, but for weak moments and moves worth under 0.05 eV, and any change that r²SCAN found in a larger supercell is added in each. Unless it's noted otherwise, the r²SCAN and rev-vdW-DF2 values are VASP's, shifted by our DFT code's difference from it on single points in r²SCAN. The HSE06 value comes from the same code and supercells as its levels, with no dispersion forces. The rev-vdW-DF2 value comes from single points in VASP on r²SCAN's structures and spins, at each charge within 0.5 eV of the lowest in r²SCAN. HSE06's and rev-vdW-DF2's formation energies haven't been checked against measurements.", "r²SCAN": {"program": "VASP, shifted towards our DFT code", "charge": -1, "energy_eV": -2.67}, "HSE06": {"program": "our DFT code", "charge": -1, "energy_eV": -2.32, "by_charge_with_fermi_level_at_valence_band_top_eV": {"+2": -3.21, "+1": -2.51, "−1": 0.54}}, "rev-vdW-DF2": {"program": "VASP, shifted towards our DFT code", "charge": -1, "energy_eV": -2.64}, "agreement": {"on_the_sign": "they agree", "spread_eV": 0.35, "spread_as_percent_of_the_mean_size": 14}}, "explaining_quantities": {"about": "These are for the first supercell, and the charges that came out stable, except those whose energy is only an estimate. Each functional relaxes from the last one's structure, and stops once it's predicted to gain under 8 meV more (16 in r²SCAN, after its first step), so distances may be a few hundredths of an Å off its own minimum, or still the last one's. One k-point can split bonds that should be equal, by as much as 6% for a soft centre in a narrow gap, and so a splitting of that size doesn't show a real distortion. A guest's move off its site may be false too. Orbitals are Kohn–Sham ones at the supercell's one k-point, which misses the band edges, and count from that functional's own valence-band top with no correction for the cell's charge, so they aren't transition levels. The nearest atoms needn't all be bonded.", "host_band_edges_on_r²SCAN's_structure_with_the_mean_potentials_aligned": {"r²SCAN": {"valence_band_top_eV": 0.0, "conduction_band_bottom_eV": 4.45}, "HSE06": {"valence_band_top_eV": -0.68, "conduction_band_bottom_eV": 5.02}}, "host_static_permittivity_in_r²SCAN_principal_values": [15.6, 15.6, 15.6], "r²SCAN": {"moments_and_shares": "within VASP's atomic spheres", "by_charge": {"+3": {"is_settled": false, "nearest_atoms_Å": {"Sc": [2.13, 2.16, 2.32, 2.34], "O": [2.5, 2.63]}, "largest_move_of_a_host_atom_Å": 2.34, "the_cell's_moment_μB": 0, "highest_filled_orbital": {"eV": -0.11, "percent_on_the_guest": 0}, "lowest_empty_orbital": {"eV": 2.77, "percent_on_the_guest": 0}}, "+1": {"no_atom_moved_in_this_functional": true, "nearest_atoms_Å": {"Sc": [2.21, 2.25, 2.25, 2.29], "O": [2.68, 2.68, 2.7, 2.71, 2.72, 2.73]}, "largest_move_of_a_host_atom_Å": 2.72, "the_cell's_moment_μB": 0, "highest_filled_orbital": {"eV": 0.04, "percent_on_the_guest": 0}, "lowest_empty_orbital": {"eV": 4.66, "percent_on_the_guest": 0}}, "-1": {"no_atom_moved_in_this_functional": true, "nearest_atoms_Å": {"Sc": [2.17, 2.17, 2.17, 2.23], "O": [2.37, 2.37, 2.37, 2.44, 2.44, 2.44]}, "largest_move_of_a_host_atom_Å": 0.2, "the_cell's_moment_μB": 0, "highest_filled_orbital": {"eV": 0.0, "percent_on_the_guest": 1}, "lowest_empty_orbital": {"eV": 4.73, "percent_on_the_guest": 0}}}}, "HSE06": {"moments_and_shares": "Hirshfeld's and Voronoi's, in our DFT code", "by_charge": {"+3": {"is_settled": false, "nearest_atoms_Å": {"Sc": [2.12, 2.18, 2.31, 2.36], "O": [2.5, 2.63]}, "largest_move_of_a_host_atom_Å": 2.33, "the_cell's_moment_μB": 0, "highest_filled_orbital": {"eV": -0.12, "percent_on_the_guest": 0}, "lowest_empty_orbital": {"eV": 4.91, "percent_on_the_guest": 1}}, "+2": {"nearest_atoms_Å": {"Sc": [2.2, 2.25, 2.28, 2.28], "O": [2.48, 2.59, 2.66, 2.69, 2.72, 2.72]}, "largest_move_of_a_host_atom_Å": 2.6, "the_cell's_moment_μB": 1, "moment_on_the_guest_μB": 0.01, "highest_filled_orbital": {"eV": -0.13, "percent_on_the_guest": 0}, "lowest_empty_orbital": {"eV": 2.02, "percent_on_the_guest": 1}}, "+1": {"nearest_atoms_Å": {"Sc": [2.21, 2.25, 2.26, 2.29], "O": [2.67, 2.68, 2.69, 2.7, 2.71, 2.74]}, "largest_move_of_a_host_atom_Å": 2.72, "the_cell's_moment_μB": 0, "highest_filled_orbital": {"eV": -0.01, "percent_on_the_guest": 0}, "lowest_empty_orbital": {"eV": 5.94, "percent_on_the_guest": 0}}, "-1": {"nearest_atoms_Å": {"Sc": [2.17, 2.16, 2.17, 2.24], "O": [2.37, 2.37, 2.37, 2.44, 2.44, 2.44]}, "largest_move_of_a_host_atom_Å": 0.2, "the_cell's_moment_μB": 0, "highest_filled_orbital": {"eV": -0.03, "percent_on_the_guest": 1}, "lowest_empty_orbital": {"eV": 6.01, "percent_on_the_guest": 0}}}}, "DD-RSH-CAM": {"moments_and_shares": "Hirshfeld's and Voronoi's, in our DFT code", "by_charge": {"+3": {"is_settled": false, "nearest_atoms_Å": {"Sc": [2.12, 2.18, 2.31, 2.35], "O": [2.49, 2.62]}, "largest_move_of_a_host_atom_Å": 2.32, "the_cell's_moment_μB": 0, "highest_filled_orbital": {"eV": -0.12, "percent_on_the_guest": 0}, "lowest_empty_orbital": {"eV": 6.77, "percent_on_the_guest": 1}}, "+2": {"nearest_atoms_Å": {"Sc": [2.2, 2.24, 2.28, 2.29], "O": [2.47, 2.6, 2.65, 2.68, 2.71, 2.71]}, "largest_move_of_a_host_atom_Å": 2.61, "the_cell's_moment_μB": 1, "moment_on_the_guest_μB": 0.0, "highest_filled_orbital": {"eV": -0.12, "percent_on_the_guest": 0}, "lowest_empty_orbital": {"eV": 3.86, "percent_on_the_guest": 1}}, "+1": {"nearest_atoms_Å": {"Sc": [2.2, 2.25, 2.25, 2.27], "O": [2.67, 2.67, 2.69, 2.7, 2.7, 2.74]}, "largest_move_of_a_host_atom_Å": 2.71, "the_cell's_moment_μB": 0, "highest_filled_orbital": {"eV": 0.03, "percent_on_the_guest": 0}, "lowest_empty_orbital": {"eV": 7.49, "percent_on_the_guest": 0}}, "-1": {"nearest_atoms_Å": {"Sc": [2.16, 2.16, 2.16, 2.24], "O": [2.37, 2.37, 2.37, 2.44, 2.44, 2.44]}, "largest_move_of_a_host_atom_Å": 0.19, "the_cell's_moment_μB": 0, "highest_filled_orbital": {"eV": -0.02, "percent_on_the_guest": 0}, "lowest_empty_orbital": {"eV": 7.58, "percent_on_the_guest": 0}}}}}, "structure": {"host": {"relaxed_in": "r²SCAN", "relaxed_by": "our DFT code", "cell": {"a": 9.834}, "sites": [["Sc", "8a", 0, 0, 0], ["Sc", "24d", 0.2859, 0, 0.25], ["O", "48e", 0.0955, 0.1415, 0.6312]], "starting_structure": "a measured one from the Crystallography Open Database"}, "defect_in_r²SCAN": {"supercell_vectors_Å": [[0.0, 0.0, -9.834], [0.0, 9.834, 0.0], [9.834, 0.0, 0.0]], "the_16_nearest_atoms_from_the_guest_by_charge_Å": {"+3, not settled": [["Sc", 1.54, 0.64, -1.32], ["Sc", -0.95, 1.09, 1.6], ["Sc", -0.95, -1.58, -1.41], ["Sc", 1.15, -1.58, 1.27], ["O", -2.12, -1.17, 0.62], ["O", 2.56, -0.58, 0.13], ["O", 0.28, -0.59, -2.62], ["O", 0.34, -0.24, 2.67], ["O", -1.93, 1.99, 0.05], ["O", 0.31, -2.78, -0.25], ["O", 0.35, 2.09, -2.18], ["O", -2.2, -0.82, 2.04], ["O", -2.39, -0.28, -2.19], ["O", 2.52, 2.1, -0.31], ["O", 0.28, 2.49, 2.31], ["O", -2.36, -2.6, 0.45]], "+1": [["Sc", 0.9, 1.04, 1.72], ["Sc", 0.97, -1.5, -1.37], ["Sc", -1.62, 0.74, -1.37], ["Sc", -1.25, -1.49, 1.2], ["O", 2.26, 1.44, 0.19], ["O", -2.65, -0.45, 0.07], ["O", -0.37, -0.46, -2.64], ["O", -0.52, -0.16, 2.66], ["O", -0.48, -2.66, -0.36], ["O", 1.19, 2.44, 0.26], ["O", 2.2, -2.35, 0.08], ["O", 2.2, -0.54, 2.29], ["O", -0.49, 2.25, -2.26], ["O", 2.34, -0.17, -2.28], ["O", -2.6, 2.23, -0.37], ["O", -0.44, 2.59, 2.32]], "-1": [["Sc", 1.01, 1.39, -1.32], ["Sc", 1.39, -1.32, 1.01], ["Sc", -1.32, 1.01, 1.39], ["Sc", -1.29, -1.29, -1.29], ["O", -0.07, -0.54, 2.3], ["O", -0.54, 2.31, -0.07], ["O", 2.3, -0.07, -0.54], ["O", -2.44, 0.04, -0.08], ["O", 0.04, -0.08, -2.44], ["O", -0.08, -2.44, 0.04], ["O", 2.58, 0.02, 2.21], ["O", 0.02, 2.21, 2.58], ["O", 2.21, 2.59, 0.02], ["Sc", 1.06, 0.7, 3.55], ["Sc", 0.7, 3.55, 1.06], ["Sc", 3.55, 1.06, 0.69]]}}}, "notes": {"on all the methods": ["Charges from +3 to −1 were calculated, in a supercell of 80 atoms whose images lie 9.8 Å apart. There, at one mean-value k-point, away from Γ, VASP relaxed 79 defect structures with PBEsol, and then, with r²SCAN, the best at each charge that the defect held. A relaxation stops, often at its first step in the second functional, once it is predicted to gain under 4 meV more in the first or 8 meV in the second (16 after its first step), and that gain is counted. One that runs out of steps may have up to 50 meV left. The size correction (after Kumagai and Oba) uses a static permittivity of 15.6. Of the structures in PBEsol, 48 began from random places, at charges of +3, +2, +1 and −1, and eight of these came to no usable end. Where PBEsol left other forms near the best there, the lowest few were relaxed in r²SCAN too. Last, three in PBEsol began from the best structure of a nearby charge. That stage, with its finds carried to nearby charges, lowered the first supercell's own state by 0.11 eV at +2, 0.31 eV at +1 and 0.26 eV at 0. Since the first supercell's size can decide between close structures, one more of them, at a charge of +3, was relaxed in r²SCAN in a larger one too. No clearly lower state came of that.", "Only its likeliest places and some random ones were calculated, so a lower one may have been missed.", "A guest that takes a host atom's site, and leaves that atom between the others, can count as this defect too, but the search often misses such forms. The values aren't compared with those of the two as separate defects, which may cost less.", "Only the nearest neighbours are listed, so longer bonds may be left out.", "Every value leaves out spin–orbit coupling, which in r²SCAN hardly changes the host's gap.", "The host was relaxed with its symmetry kept. On a coarser k-mesh that both codes took, VASP's gap with the supercell's PAW files differs from our DFT code's in HSE06 by −0.010 eV (−0.2%), and in DD-RSH-CAM by +0.015 eV (+0.2%).", "DD-RSH-CAM's share of exact exchange comes from the electronic permittivity in r²SCAN, and wasn't made self-consistent. Fitted to the screening in the random-phase approximation on r²SCAN's bands, its inverse range is 1.45 Å⁻¹.", "The search can still miss a lower structure. In 91 settled defects of a random sample, twelve further random starting structures at each charge that they held lowered the least energy at some Fermi level by over 0.1 eV in 11, in r²SCAN's first supercell. The median of those falls was 0.4 eV (17% of the gap), and the largest 1.9 eV. Counting unstable charges too, 27 of 424 states fell by over 0.1 eV. This record's values include no such further random structures.", "At a charge of +2, +1 and 0, the stage with random starts replaced the search's earlier state, for a gain of under 0.5 eV. That earlier state didn't go on to any larger supercell or hybrid, where it could be the lower. ", "To scale any error here, 0.1 eV is 1.8% of this crystal's gap in HSE06. The tests and other runs of ours that the methods' notes cite mostly used earlier builds of the programs."], "on r²SCAN": ["Aligned by the mean electrostatic potential, HSE06's valence-band top lies 0.68 eV below r²SCAN's, and its conduction-band bottom 0.57 eV above r²SCAN's, whose gap is 4.45 eV with the supercell's settings. Unless it is said below, a deep level stays put while those edges move, so its depth changes by that edge's shift.", "With r²SCAN, VASP also relaxed the states that are stable or nearly so in a larger supercell, of 160 atoms whose images lie 13.9 Å apart, and corrected them likewise. That changed their energies by +0.08 eV at +3, +0.02 eV at +1, −0.05 eV at 0, +0.03 eV at 0 with the hole trapped, +0.01 eV at 0 with the hole trapped in another way and −0.09 eV at −1. The results include those changes, while the structures and the relaxation that follows a capture are the first cell's. Any other charge takes the change of the nearest one that was repeated without a trapped carrier. Counting from the valence-band top, the first cell alone gave (+3/+1) unsettled at 0.42 eV; (+1/−1) at 1.36 eV.", "The level (+1/−1) takes more than one electron at once (negative U), and there the charge 0 lies 0.46 eV higher with its hole self-trapped (and its self-interaction taken out).", "At a charge of −1, it has 4 Sc at 2.17 to 2.23 Å and 6 O at 2.37 to 2.44 Å. At a charge of +1, it has 4 Sc at 2.21 to 2.29 Å and 2 O at 2.68 Å, and one O atom has moved 2.7 Å away from it, and two O have formed a bond of 1.46 Å. At a charge of +3, it has 4 Sc at 2.13 to 2.34 Å and 1 O at 2.50 Å, and one O atom has moved 2.3 Å away from it, and two O have formed a bond of 1.46 Å.", "From its element at 0 K, whatever else that would form, it costs 3.14 eV less.", "The following capture's numbers are only for information, and aren't settled, since one of its two states is never stable. At a charge of 0 the defect can capture an electron from the conduction-band bottom, which frees 4.84 eV. The atoms then move, by 1.9 amu^½ Å in mass-weighted distance, and give 1.19 eV to phonons, so the emission peaks at 3.64 eV. Of that relaxation, 0.32 eV is the correction for the cell's size, mostly for the ions' polarisation beyond it. The motion and its forces are only those within the cell. By the forces that set off that motion, the phonons' mean energy is 61 meV, and so the Huang–Rhys factor is 20. That makes the band 0.63 eV wide at half its height in the cold, and 0.70 eV at 300 K. The two states' parabolas cross 2.8 eV up, which is the classical barrier to capture without light. Any error in HSE06's gap passes into these energies. This capture is at the level (0/−1), 0.85 eV above the valence-band top and 4.84 eV below the conduction-band bottom. That isn't among the levels above, since the state at a charge of 0 misses being stable by 0.46 eV where it comes nearest. In that state the hole traps itself. It is shared by two O, which close from 2.62 to 2.38 Å and hold 39% of its orbital each.", "These further numbers aren't settled. A state at a charge of +2 isn't counted, since this method can't put a further, loosely held hole on the same footing as the trapped first one. If it is counted, then by r²SCAN's own states, at +3, +2, +1, 0 and −1, without the trapped one, (+3/+2) lies 0.15 eV above the valence-band top, and (+2/+1) lies 0.63 eV above the valence-band top.", "At a charge of +3, some of the holes are in a bond between the host's own O atoms. In r²SCAN the lowest such bond that we found in the perfect crystal, calculated likewise, has its own level (+2/0) 0.39 eV above the valence-band top. The defect's state in r²SCAN lies about as low as it would with such holes in such bonds far away, so they are taken as the host's, and that method counts no charge from +3 up. Whether a charge more positive than +1 is stable isn't known, since that turns on an energy that this method can't give.", "These numbers aren't settled, and are only for information. With the Fermi level at the valence-band top, the formation energy came out at −0.08 eV at a charge of +3. Counted from the valence-band top, the runs put the level (+3/+1) at 0.39 eV.", "With the Fermi level at the valence-band top, the formation energy is 2.47 eV at a charge of 0. By these runs that charge is never stable.", "F₂ and O₂ are taken as no richer than at 1000 K and 1 bar, and all else is at 0 K. With the Fermi level less than 2.37 eV below the conduction-band bottom its energy is below zero, so it would form until it had pushed the Fermi level back.", "HSE06 often makes so wide a gap too narrow, by a few tenths of an eV or, in the widest, by over 2 eV, so levels may lie further from one edge or both than is given, and one just inside the true gap may be missed. The edges' error also passes into the formation energies of charged states, and of those with a shallow or localised carrier.", "The chemical potentials rest on energies at 0 K in r²SCAN, by our DFT code, of the elements, the host and any competing phases, each relaxed within its symmetry and searched for lower magnetic states in small cells. Those phases were picked from lists of known and predicted crystals by earlier calculations and learned potentials' estimates, so one may have been missed. Unmeasured cells that seem to be only the host with a little of the guest weren't counted.", "Between the charges +3 and +1 this F's Bader charge changes by only 0.01 e, so the carriers that make that difference probably lie mostly on the host's atoms.", "Between the charges +1 and −1 this F's Bader charge changes by only 0.03 e, so the carriers that make that difference probably lie mostly on the host's atoms.", "At a charge of +3 and +1 it has in effect taken one O's site in the first supercell, so the atom without a site is the host's."], "on HSE06": ["Our DFT code then relaxed the perfect cell and six of the defect's structures in HSE06, on the same lattice. The perfect cell's atoms moved by up to 0.01 Å, which gained 0.01 eV, and the defect's structures were given the same moves beforehand. The valence-band top and the gap of 5.71 eV are HSE06's by our DFT code for the crystal's own cell, whose atoms were relaxed likewise, but on a k-mesh and with its symmetry kept. That widened the gap by 0.02 eV.", "At a charge of +3, some of the holes are in a bond between the host's own O atoms. In HSE06 the lowest such bond that we found in the perfect crystal, calculated likewise, has its own level (+2/0) 0.59 eV above the valence-band top. The defect's state in HSE06 lies 0.12 eV higher than it would with such holes in such bonds far away, so they are taken as the host's, and that method counts no charge from +3 up. Whether a charge more positive than +2 is stable isn't known.", "At each structure's end our DFT code searched for a lower electronic state, with the net spin free. The atoms were held in that search, so it can miss a state that is lower only once they have moved. For the states that count it found none more than 0.03 eV lower.", "With r²SCAN, VASP also relaxed the states that are stable or nearly so in a larger supercell, of 160 atoms whose images lie 13.9 Å apart, and corrected them likewise. That changed their energies by +0.08 eV at +3, +0.02 eV at +1, +0.03 eV at 0 and −0.09 eV at −1. HSE06 wasn't run in that cell, and its energies at those charges are given the same changes. Any other charge takes the change of the nearest one that was repeated without a trapped carrier. Where its own hole is spread and not trapped, that state takes the change of the one without it.", "As the Fermi level rises through the gap, the defect's charge seems to go from +3 to +2, then +1, then −1. (+3/+2) isn't settled, and came out 0.36 eV above the valence-band top and 5.35 eV below the conduction-band bottom. (+2/+1) lies 0.70 eV above the valence-band top and 5.01 eV below the conduction-band bottom. (+1/−1) lies 1.52 eV above the valence-band top and 4.19 eV below the conduction-band bottom. It takes more than one electron at once (negative U), and there the charge 0 lies 0.97 eV higher.", "Counting from the valence-band top, the study from r²SCAN's energies, in HSE06's gap of 5.69 eV on r²SCAN's structure, has (+3/+1) unsettled at 0.39 eV; (+1/−1) at 1.31 eV. Not all of that study's levels are settled.", "At a charge of −1, it has 4 Sc at 2.16 to 2.24 Å and 6 O at 2.37 to 2.44 Å. At a charge of +1, it has 4 Sc at 2.21 to 2.29 Å and 2 O at 2.68 Å, and one O atom has moved 2.7 Å away from it, and two O have formed a bond of 1.45 Å. At a charge of +2, with one unpaired electron and 87% of the atoms' spin on two O, it has 4 Sc at 2.20 to 2.28 Å and 3 O at 2.48 to 2.66 Å, and one O atom has moved 2.6 Å away from it, and two O have formed a bond of 1.30 Å. At a charge of +3, it has 4 Sc at 2.12 to 2.36 Å and 1 O at 2.50 Å, and one O atom has moved 2.3 Å away from it, and two O have formed a bond of 1.42 Å.", "The defect's own relaxation in HSE06 gained 0.08 eV at +3, 0.11 eV at +2, 0.02 eV at +1, 0.02 eV at 0 and 0.00 eV at −1.", "HSE06 often makes so wide a gap too narrow, by a few tenths of an eV or, in the widest, by over 2 eV, so levels may lie further from one edge or both than is given, and one just inside the true gap may be missed.", "The search can miss holes that are trapped on separate anions, and the hybrid was given a further start for them only where its notes say so, on one choice of atoms. So a state with several holes may lie lower than any here, by some tenths of an eV or more, which would move or add levels on the valence band's side.", "At a charge of +3, +2 and +1 it has in effect taken one O's site in the first supercell, so the atom without a site is the host's."], "on DD-RSH-CAM": ["Our DFT code then relaxed the perfect cell and six of the defect's structures in DD-RSH-CAM, on the same lattice. The perfect cell's atoms moved by up to 0.01 Å, which gained 0.05 eV, and the defect's structures were given the same moves beforehand. The valence-band top and the gap of 7.28 eV are DD-RSH-CAM's by our DFT code for the crystal's own cell, whose atoms were relaxed likewise, but on a k-mesh and with its symmetry kept. That widened the gap by 0.05 eV. DD-RSH-CAM's share of exact exchange falls from 100% at short range to 24% at long range, which is the inverse of the crystal's electronic permittivity, and is half way between at 0.3 Å.", "At a charge of +3, some of the holes are in a bond between the host's own O atoms. In DD-RSH-CAM the lowest such bond that we found in the perfect crystal, calculated likewise, has its own level (+2/0) 1.42 eV above the valence-band top. The defect's state in DD-RSH-CAM lies 0.12 eV higher than it would with such holes in such bonds far away, so they are taken as the host's, and that method counts no charge from +3 up. Whether a charge more positive than +2 is stable isn't known.", "At each structure's end our DFT code searched for a lower electronic state, with the net spin free. The atoms were held in that search, so it can miss a state that is lower only once they have moved. For the states that count it found none more than 0.03 eV lower.", "With r²SCAN, VASP also relaxed the states that are stable or nearly so in a larger supercell, of 160 atoms whose images lie 13.9 Å apart, and corrected them likewise. That changed their energies by +0.08 eV at +3, +0.02 eV at +1, +0.03 eV at 0 and −0.09 eV at −1. DD-RSH-CAM wasn't run in that cell, and its energies at those charges are given the same changes. Any other charge takes the change of the nearest one that was repeated without a trapped carrier. Where its own hole is spread and not trapped, that state takes the change of the one without it.", "As the Fermi level rises through the gap, the defect's charge seems to go from +3 to +2, then +1, then −1. (+3/+2) isn't settled, and came out 1.10 eV above the valence-band top and 6.18 eV below the conduction-band bottom. (+2/+1) lies 1.62 eV above the valence-band top and 5.66 eV below the conduction-band bottom. (+1/−1) lies 2.39 eV above the valence-band top and 4.89 eV below the conduction-band bottom. It takes more than one electron at once (negative U), and there the charge 0 lies 0.92 eV higher.", "Counting from the valence-band top, the study from r²SCAN's energies, in HSE06's gap of 5.7 eV, has (+3/+1) unsettled at 0.39 eV; (+1/−1) at 1.31 eV. That puts (+1/−1) 4.38 eV below HSE06's conduction-band bottom. Not all of that study's levels are settled.", "At a charge of −1, it has 4 Sc at 2.16 to 2.24 Å and 6 O at 2.37 to 2.44 Å. At a charge of +1, it has 4 Sc at 2.20 to 2.27 Å and 3 O at 2.67 Å, and one O atom has moved 2.7 Å away from it, and two O have formed a bond of 1.42 Å. At a charge of +2, with one unpaired electron and 92% of the atoms' spin on two O, it has 4 Sc at 2.20 to 2.29 Å and 4 O at 2.47 to 2.68 Å, and one O atom has moved 2.6 Å away from it, and two O have formed a bond of 1.28 Å. At a charge of +3, it has 4 Sc at 2.12 to 2.35 Å and 1 O at 2.49 Å, and one O atom has moved 2.3 Å away from it, and two O have formed a bond of 1.40 Å.", "The defect's own relaxation in DD-RSH-CAM gained 0.17 eV at +3, 0.19 eV at +2, 0.05 eV at +1, 0.05 eV at 0 and 0.01 eV at −1.", "In our tests on oxides of Zn, Cd or main-group metals, DD-RSH-CAM's gap was usually wider than the measured one, in nine of them by 0.7 eV on average. So this gap may be too wide, and levels may lie nearer one edge or both than is given.", "The search can miss holes that are trapped on separate anions, and the hybrid was given a further start for them only where its notes say so, on one choice of atoms. So a state with several holes may lie lower than any here, by some tenths of an eV or more, which would move or add levels on the valence band's side.", "At a charge of +3, +2 and +1 it has in effect taken one O's site in the first supercell, so the atom without a site is the host's."]}, "run_times": ["HSE06 single point, with a search for lower states, in our DFT code (80 atoms): 1,130 s on 8 vCPUs (Intel Xeon).", "HSE06 relaxation, with a search for lower states, in our DFT code, 7 runs (80 to 81 atoms): 400 to 1,626 s each on 8 vCPUs (AMD EPYC, Intel Xeon).", "HSE06 band edges of the host in our DFT code (40 atoms): 44 s on 16 vCPUs (AMD EPYC).", "HSE06 relaxation of the host's own cell in our DFT code (40 atoms): 368 s on 8 vCPUs (Intel Xeon).", "HSE06 band edges of the host in our DFT code (40 atoms): 79 s on 8 vCPUs (AMD EPYC).", "DD-RSH-CAM single point, with a search for lower states, in our DFT code (80 atoms): 582 s on 8 vCPUs (AMD EPYC).", "DD-RSH-CAM relaxation, with a search for lower states, in our DFT code, 7 runs (80 to 81 atoms): 538 to 2,701 s each on 8 vCPUs (AMD EPYC, Intel Xeon).", "DD-RSH-CAM band edges of the host in our DFT code, 2 runs (40 atoms): 67 to 193 s each on 16 vCPUs (AMD EPYC, Intel Xeon).", "DD-RSH-CAM relaxation of the host's own cell in our DFT code (40 atoms): 847 s on 8 vCPUs (Intel Xeon).", "HSE06 single point of a reference in our DFT code (2 atoms): 5 s on 8 vCPUs (AMD EPYC).", "r²SCAN single point, with a search for lower states, in our DFT code, 4 runs (80 to 81 atoms): 43 to 106 s each on 8 vCPUs (AMD EPYC, Intel Xeon).", "r²SCAN single point of a reference in our DFT code (2 atoms): 5 s on 8 vCPUs (AMD EPYC)."]}